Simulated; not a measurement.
{"formula": "Ga6Al", "space_group": "P4/mmm", "property": "electric field gradients and quadrupole couplings", "method": {"name": "r²SCAN", "program": "dft", "known_error": "In our tests on 74 crystals, 83 quadrupole couplings of various elements lay typically 10% from the measured ones, and within 25% four times in five, though small ones can be far off."}, "caution": "Some of these results are doubtful; see the notes after them.", "values": {"sites": null}, "structure": {"cell": {"a": 3.972, "c": 8.031}, "sites": [["Ga", "1a", 0, 0, 0], ["Ga", "1d", 0.5, 0.5, 0.5], ["Ga", "4i", 0, 0.5, 0.2346], ["Al", "1b", 0, 0, 0.5]], "relaxed_in": "r²SCAN", "starting_structure": "a calculated one from the Alexandria database"}, "ground_state": {"method": "r²SCAN", "program": "dft", "energy_above_hull_meV_per_atom": 118, "magnetic_order": "none"}, "notes_on_the_results": {"notes": ["The gradients are for atoms at rest. Vzz is the tensor's principal value of largest size, in 10²¹ V/m², and η its asymmetry. C_Q is the size of eQVzz/h, for ²⁷Al, which has spin 5/2 and Q = +146.6 mb (Stone, IAEA, INDC(NDS)-0833, 2021). A site's number counts its element's sites in the structure's order. None is given as a value, since a gradient at Al didn't settle.", "The gradient at Al didn't settle, since its Vzz of about −0.12 changes by 0.06 on a coarser mesh of k-points.", "Vzz at other sites: Ga1 −1.33, Ga2 +3.20, Ga3 −2.28.", "At another element's site that isn't called unsure, a coarser mesh of k-points may change the gradient by up to a quarter, or by 0.04 × 10²¹ V/m² where it is small."]}, "run_times": {"this_property": ["r²SCAN single point with electric field gradients (7 atoms, 3,150 k-points): 9 s on 16 vCPUs (AMD EPYC).", "r²SCAN single point with electric field gradients (7 atoms, 1,440 k-points): 15 s on 4 vCPUs (AMD EPYC).", "Together these used 3.4 vCPU-minutes."]}}